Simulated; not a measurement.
{"formula": "LaAgGeTe3", "space_group": "P2_1/m", "property": "dielectric response", "method": {"name": "r²SCAN perturbation theory for the field, and r²SCAN+rVV10 finite displacements for the vibrations, at 0 K", "program": "our DFT code"}, "notes": ["In our tests on crystals that have gaps under 1.5 eV and no Pb or Bi, the electronic permittivity was up to 40% off.", "The indices and the reflectance, at normal incidence, hold well below the gap and above the vibrations, and the polarisability is by Clausius and Mossotti's relation. A single permittivity is a mean over directions, and the single index and the reflectance follow from the mean electronic permittivity. The principal indices are listed lowest first, and the birefringence is their spread.", "Tensors have x along a and y in the plane of a and b, and a Born tensor is that of the atom at its site's listed position, with a row for each direction of the field. An element's sites are numbered in the structure's order.", "The listed frequencies are harmonic, at Γ and transverse, with each degenerate set given once. Stability away from Γ wasn't calculated.", "The values leave out spin–orbit coupling.", "The remaining notes are on the crystal's structure and ground state.", "r²SCAN+rVV10 puts Cu's and Ag's filled d levels too high, so such a compound's gap is typically 0.6 to 1.1 eV too narrow, and can close."], "caution": "Some of these results are doubtful; see the notes after them.", "values": {"static_permittivity": 36.7, "electronic_permittivity": 13.4, "ionic_permittivity": 23.3, "refractive_index": 3.66, "principal_refractive_indices": [3.529, 3.621, 3.816], "birefringence": 0.287, "reflectance_below_the_gap": 0.326, "electronic_polarisability_Å3_per_formula_unit": 33.8, "static_permittivity_tensor": [[30.9, 0, 1.5], [0, 53.2, 0], [1.5, 0, 26.1]], "electronic_permittivity_tensor": [[12.9, 0, -0.3], [0, 14.6, 0], [-0.3, 0, 12.7]], "born_charges_e": [{"site": "Ag", "mean": 0.8, "tensor": [[0.74, 0, 0.21], [0, 0.95, 0], [0.07, 0, 0.7]]}, {"site": "La", "mean": 4.57, "tensor": [[4.36, 0, -0.78], [0, 4.73, 0], [-0.75, 0, 4.62]]}, {"site": "Ge", "mean": 4.21, "tensor": [[3.99, 0, 0.54], [0, 5.16, 0], [0.73, 0, 3.47]]}, {"site": "Te1", "mean": -3.52, "tensor": [[-3.76, 0, -0.71], [0, -4.11, 0], [-0.67, 0, -2.69]]}, {"site": "Te2", "mean": -3.32, "tensor": [[-3.68, 0, 0.53], [0, -3.79, 0], [0.62, 0, -2.49]]}, {"site": "Te3", "mean": -2.73, "tensor": [[-1.64, 0, 0.22], [0, -2.93, 0], [0, 0, -3.62]]}], "infrared_active_frequencies_cm-1": [33, 47, 62, 63, 72, 91, 100, 100, 109, 109, 109, 124, 128, 137, 153], "permittivity_that_each_adds": [0.12, 0.2, 8.62, 0.93, 0.91, 0.54, 3.49, 0.07, 1.22, 3.45, 2.9, 0.35, 0.22, 0.08, 0.24], "other_optical_frequencies_cm-1": [44, 50, 51, 63, 66, 76, 84, 95, 103, 103, 109, 111, 116, 121, 132, 134, 141, 153], "highest_polar_longitudinal_frequency_cm-1": 167}, "structure": {"cell": {"a": 8.71, "b": 4.312, "c": 9.617, "beta": 103.24}, "sites": [["Ag", "2e", 0.0816, 0.25, 0.079], ["La", "2e", 0.1848, 0.25, 0.7436], ["Ge", "2e", 0.6651, 0.25, 0.6423], ["Te", "2e", 0.1004, 0.25, 0.3771], ["Te", "2e", 0.5694, 0.25, 0.344], ["Te", "2e", 0.7354, 0.25, 0.9932]], "relaxed_in": "r²SCAN+rVV10", "starting_structure": "a calculated one from the Alexandria database"}, "ground_state": {"method": "r²SCAN+rVV10", "program": "our DFT code", "energy_above_hull_meV_per_atom": 63, "magnetic_order": "none"}, "repeats": [{"of": "the dielectric response", "report": ["VASP calculated the response to a field from finite fields, and the vibrations at Γ from displacements in r²SCAN+rVV10, for the crystal as our DFT code relaxed it.", "Electronic permittivity ε∞, with the ions held: 14.53 along b, and from 12.52 to 13.18 in the plane of a and c, with a mean of 13.41. Well below the gap and above the vibrations, the mean gives a refractive index of 3.662, and the birefringence is 0.273.", "Born charges in e, as means over directions: Ag +0.79 (principal values +0.57, +0.85 and +0.94), La +4.55 (principal values +3.69, +4.70 and +5.24), Ge +4.19 (principal values +3.03, +4.39 and +5.14), Te1 −3.50 (principal values −4.09, −4.08 and −2.33), Te2 −3.30 (principal values −3.89, −3.76 and −2.25), Te3 −2.72 (principal values −3.60, −2.93 and −1.63).", "Static permittivity, with the ions free and the cell held: 51.2 along b, and from 25.5 to 31.0 in the plane of a and c, with a mean of 35.9. Of the 22.5 that the ions add to the mean, 7.97 comes from the vibration at 63 cm⁻¹ (kinetic energy 72% Ge and 14% Te), 3.45 from that at 109 cm⁻¹ (50% La and 46% Te) and 3.36 from that at 100 cm⁻¹ (52% Te and 31% La). The lowest vibration that adds 0.1 or more is at 34 cm⁻¹ (48% Te and 39% Ag), and adds 0.12. The polar vibrations' mean frequency, weighted by what each adds and taken over inverse squares, is 78 cm⁻¹.", "Optical vibrations at Γ, without the longitudinal shift, run from 34 to 154 cm⁻¹, and number 33. The lowest one's kinetic energy is 48% Te and 39% Ag, and the highest one's 61% Ge and 26% Te. With the field that a long polar wave brings, the highest frequency in any direction is 167 cm⁻¹, and that vibration's kinetic energy is 56% Ge and 35% Te.", "VASP's response to a field is on a fixed k-mesh, and unlike our DFT code's has no test of its own error. We set its finite fields up to 2.5 times as strong as those from which VASP warns of tunnelling."]}], "notes_on_the_results": {"notes": ["The least direct gap is only 1.34 eV in r²SCAN+rVV10, whose gaps are usually too narrow, so the electronic permittivity and the figures that grow with it may be too large. In our tests r²SCAN's ε∞ was 7% above measurement in GaAs, but 29% in Cu₂O, whose band edge has d states.", "Of the 23.3 that the ions add to the mean permittivity, 8.62 comes from the vibration at 62 cm⁻¹ (kinetic energy 71% Ge and 15% Te), 3.49 from that at 100 cm⁻¹ (51% Te and 31% La) and 3.45 from that at 109 cm⁻¹ (50% La and 45% Te). The lowest vibration that adds 0.1 or more is at 33 cm⁻¹ (48% Te and 39% Ag), and adds 0.12. The polar vibrations' mean frequency, weighted by what each adds and taken over inverse squares, is 77 cm⁻¹.", "The lowest optical vibration's kinetic energy is 48% Te and 39% Ag, and the highest one's 61% Ge and 26% Te.", "The structure's symmetry forbids piezoelectricity."], "on_the_method": {"known_error": "In our tests against measurements, in r²SCAN, electronic permittivities over 5, in transition metals' compounds, were typically 16% too high (12 crystals), and static ones from 20 to 40 were 16% off (20, mostly measured at room temperature)."}}, "run_times": {"this_property": ["Our DFT code, r²SCAN+rVV10 finite-difference Γ-point phonons with their ground state (12 atoms, 72 k-points): 3.9 min on 16 vCPUs (Intel Xeon).", "Our DFT code, r²SCAN DFPT permittivity and Born charges with their ground state (12 atoms, 72 k-points, further k-points of its own for the field's response): 97 s on 16 vCPUs (Intel Xeon).", "Together these used 87 vCPU-minutes."]}}